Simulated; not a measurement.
{"material": "amorphous SiO₂/largely crystalline HfO₂ with an oxide layer of 75% Nb and 25% Ga", "family": "dipole layers between amorphous silica and largely crystalline hafnia", "design": {"dopant": "Ga", "codopant": "Nb", "share": 75}, "added_cations_1e14_per_cm2": {"Ga": 1.81, "Nb": 5.44}, "method": "Learned potentials made this structure. NEP89 quenched the two films, and PET-MAD relaxed them, and then, with every mass set to 25 u, melted the middle of the stack at 5000 K, held it at 3200 K for 4.5 ps, cooled it to 1400 K in 9 ps and then to 100 K, and relaxed it. r²SCAN at 500 eV (PAW, Γ point, dipole correction) then relaxed it for up to 12 steps, towards 0.12 eV/Å. Atoms tagged 0 stayed where the potentials put them, and those tagged 2 moved as one body. The undoped stacks' and crystalline oxides' values were calculated beforehand in the DFT code, with the same PAW files. A threshold shift is the vacuum step of a blank, which is the same stack with a layer of HfO₂, less this stack's.", "check_against_measurements": "This method missed its check: for six elements, differences between mean shifts were 0.32 V off, where 0.25 was allowed and predicting no change gives 0.44. That supports a large change's direction, and not its size. The other quantities are unchecked. No measured shift was compared for Ga. No measured shift was compared for Nb.", "limits": "There is no silicon channel, gate metal or fixed charge, and the layer was put at the interface by hand. The potentials have no explicit long-range electrostatics. PET-MAD's energies favour large dipoles more than r²SCAN's do, so it probably exaggerates differences between layers. The slab's free faces can set its gap. The melt's height is fixed by an assumed volume for each oxide, which the added thickness mostly repeats.", "note": "This is one small glass. Its step scatters from glass to glass by 0.6 to 1.2 V, depending on the layer, so only the mean of many is a prediction. A state's shares are as the DFT code divides it among the atoms, and another division would give other shares.", "zero_of_the_shifts": "The blank only adds HfO₂ to HfO₂, which should shift nothing, yet its vacuum step lies 0.26 ± 0.05 V from that of the stack with no layer, for an unknown cause. So the zero of these shifts is unsure by about that much, and those from the blank were mostly more negative than the measured ones. This layer's mean shift is negative from the blank and positive from the stack with no layer, so the calculation doesn't show which way it moves a threshold.", "threshold_shift_of_all_cells_V": {"mean": -0.053, "standard_error": 0.064, "cells": 125, "mean_from_the_stack_with_no_layer": 0.201}, "r2SCAN": {"vacuum_step_hafnia_less_silica_eV": -2.955, "slab_gap_eV": 2.678, "highest_filled_state_shares": {"O": 0.96, "Si": 0.03, "Hf": 0.0, "Ga": 0.0, "Nb": 0.0}, "lowest_empty_state_shares": {"O": 0.3, "Si": 0.0, "Hf": 0.05, "Ga": 0.01, "Nb": 0.65}, "threshold_shift_V": 1.726, "largest_force_left_eV_per_angstrom": 0.321, "dopants": {"Ga": {"effective_coordination_number": 3.88, "oxygen_bond_angstrom": 1.858, "share_of_its_oxygens_on_Si": 0.14, "share_of_its_oxygens_on_Hf": 0.57}, "Nb": {"effective_coordination_number": 4.81, "oxygen_bond_angstrom": 1.924, "share_of_its_oxygens_on_Si": 0.23, "share_of_its_oxygens_on_Hf": 0.58}}, "Si_O_Si_bridges": 43, "oxygens_on_one_Si": 11, "O_O_bonds": 0}, "structure_from_the_learned_potentials": {"cell_angstrom": [10.5, 10.5, 29.0], "elements": "O Si O O Si Si O O O O O Si O Si O Si O O Si O O O O Si Si O Si O Si O Si O O O Si Si O O Si O O O Si O Si O Si Si Si O O O Si Si O O O Si O O O O O O O Si O O O O O O O O O Hf Hf O O O O O O O O Hf O O O O O O O Hf O O O O O O Hf Hf O O O O Hf O Hf Hf O O O Hf Hf O O O O Hf O O O Hf O Hf O O O Hf Hf Hf O Hf O Hf O Hf Hf Hf Hf O O Hf O O O O O O Ga O O O O O O O Nb O O O Nb Nb Nb Ga Nb O O Nb", "tags": "10000011001001100010110110111100101010111001000100110000111000100000101021221112222212211222121221111221111112211112122111212222222222111122111111111111111111111111111111", "positions_angstrom": [[8.457, 9.669, 9.483], [5.124, 1.172, 6.023], [5.323, 3.706, 8.361], [8.865, 1.651, 5.726], [7.66, 2.62, 6.245], [10.136, 1.412, 6.696], [6.084, 2.908, 12.521], [3.824, 0.446, 10.09], [8.237, 4.099, 5.993], [4.528, 6.225, 8.367], [8.978, 3.045, 15.775], [8.641, 9.618, 7.853], [7.549, 8.554, 5.002], [1.127, 9.508, 11.788], [1.554, 10.488, 13.123], [0.167, 6.698, 8.387], [8.772, 8.165, 7.151], [3.753, 8.69, 8.828], [2.856, 10.003, 9.245], [9.89, 0.076, 7.575], [9.534, 1.497, 9.897], [3.587, 2.641, 11.481], [0.75, 8.021, 7.591], [9.863, 7.176, 11.445], [8.34, 1.545, 15.472], [2.434, 0.303, 7.887], [8.949, 0.223, 10.665], [10.066, 10.151, 11.645], [2.442, 3.565, 10.773], [3.247, 4.471, 9.718], [5.025, 7.752, 8.412], [9.002, 6.321, 5.183], [5.868, 1.878, 10.119], [10.246, 2.674, 7.725], [7.492, 2.113, 12.538], [6.013, 2.256, 8.558], [7.636, 1.571, 14.038], [3.163, 4.462, 6.964], [10.381, 2.714, 9.344], [9.672, 4.063, 9.879], [5.789, 8.336, 12.434], [3.552, 1.296, 5.643], [1.809, 5.321, 6.662], [0.547, 7.977, 12.157], [9.44, 5.14, 6.211], [1.423, 5.681, 8.215], [2.34, 0.419, 6.277], [8.883, 4.493, 11.203], [8.935, 7.883, 5.543], [7.305, 10.165, 7.129], [1.547, 9.74, 10.175], [8.67, 3.243, 12.219], [4.047, 4.688, 8.356], [1.264, 8.144, 6.042], [5.156, 1.198, 7.661], [0.493, 4.634, 5.941], [6.114, 7.713, 9.64], [4.596, 1.434, 11.092], [7.733, 0.812, 11.587], [9.471, 5.82, 7.689], [0.996, 1.225, 5.872], [10.416, 8.448, 5.138], [8.326, 7.637, 11.727], [2.024, 6.709, 5.795], [6.22, 2.295, 5.533], [6.49, 9.203, 6.08], [7.465, 2.416, 7.849], [5.609, 8.139, 6.936], [10.184, 7.097, 9.854], [2.268, 9.375, 5.755], [1.398, 2.66, 9.897], [5.518, 10.246, 5.346], [4.55, 5.005, 23.948], [8.111, 3.204, 18.391], [7.034, 10.254, 22.181], [8.509, 3.254, 23.568], [6.922, 4.866, 18.598], [3.726, 8.545, 14.631], [0.471, 8.601, 20.131], [1.784, 3.251, 22.182], [4.552, 8.503, 23.945], [7.031, 3.255, 22.185], [9.757, 3.263, 21.98], [4.552, 1.504, 23.945], [8.019, 10.18, 18.451], [5.919, 5.005, 22.475], [4.51, 10.256, 21.988], [8.405, 1.487, 20.113], [1.922, 6.259, 13.998], [1.784, 6.751, 22.184], [2.11, 1.499, 23.995], [9.804, 1.506, 23.934], [2.084, 5.07, 16.451], [0.671, 5.001, 22.467], [0.45, 1.522, 20.296], [7.364, 8.505, 23.996], [2.109, 4.999, 23.997], [0.528, 6.708, 18.374], [5.631, 3.275, 18.335], [1.929, 8.203, 16.616], [6.954, 1.487, 18.561], [0.674, 8.5, 22.465], [4.506, 6.756, 21.99], [3.032, 1.512, 19.992], [2.526, 10.169, 18.474], [2.9, 3.16, 18.206], [4.272, 3.193, 19.822], [5.459, 10.199, 18.387], [0.937, 1.173, 14.618], [0.674, 1.5, 22.464], [7.365, 1.503, 23.995], [9.692, 0.652, 15.261], [5.661, 8.528, 20.384], [9.561, 10.303, 19.769], [1.772, 4.909, 18.513], [2.11, 8.502, 23.996], [3.09, 6.7, 18.255], [7.033, 6.754, 22.186], [1.787, 10.252, 22.179], [5.198, 4.367, 13.626], [5.91, 6.778, 18.417], [3.18, 4.962, 20.018], [9.803, 5.006, 23.941], [9.539, 3.239, 19.845], [9.804, 8.502, 23.936], [8.51, 6.752, 23.569], [4.504, 3.259, 21.99], [9.757, 6.755, 21.98], [7.362, 5.004, 23.998], [3.255, 3.25, 23.574], [8.51, 10.252, 23.566], [5.922, 1.503, 22.474], [9.76, 10.255, 21.98], [3.257, 10.25, 23.572], [3.202, 8.385, 20.009], [4.39, 6.658, 19.871], [0.436, 3.242, 18.367], [9.745, 6.723, 19.926], [3.256, 6.75, 23.574], [5.922, 8.504, 22.473], [4.13, 10.269, 19.887], [3.938, 3.318, 14.682], [8.442, 5.164, 19.898], [6.74, 8.638, 18.746], [9.933, 5.453, 14.581], [1.083, 3.136, 14.292], [8.048, 5.695, 17.066], [2.906, 8.754, 11.918], [5.694, 4.982, 20.325], [0.14, 0.334, 18.152], [2.489, 3.404, 15.733], [7.246, 1.262, 16.582], [7.555, 5.306, 10.822], [1.895, 1.656, 16.356], [8.401, 8.183, 19.787], [9.87, 5.587, 11.999], [5.326, 5.787, 12.155], [6.968, 4.744, 14.484], [1.882, 8.242, 18.46], [4.801, 0.526, 12.452], [1.74, 4.43, 11.892], [0.463, 4.964, 20.319], [2.93, 6.837, 15.355], [6.556, 6.922, 11.305], [4.256, 9.245, 12.956], [0.808, 4.854, 13.388], [8.507, 4.805, 15.485], [5.588, 1.491, 20.291], [4.47, 5.94, 15.075], [1.604, 1.505, 18.515]]}, "structure_after_r2SCAN": {"cell_angstrom": [10.5, 10.5, 29.0], "elements": "O Si O O Si Si O O O O O Si O Si O Si O O Si O O O O Si Si O Si O Si O Si O O O Si Si O O Si O O O Si O Si O Si Si Si O O O Si Si O O O Si O O O O O O O Si O O O O O O O O O Hf Hf O O O O O O O O Hf O O O O O O O Hf O O O O O O Hf Hf O O O O Hf O Hf Hf O O O Hf Hf O O O O Hf O O O Hf O Hf O O O Hf Hf Hf O Hf O Hf O Hf Hf Hf Hf O O Hf O O O O O O Ga O O O O O O O Nb O O O Nb Nb Nb Ga Nb O O Nb", "tags": "10000011001001100010110110111100101010111001000100110000111000100000101021221112222212211222121221111221111112211112122111212222222222111122111111111111111111111111111111", "positions_angstrom": [[8.548, 9.634, 9.491], [5.124, 1.172, 6.023], [5.323, 3.706, 8.361], [8.865, 1.651, 5.726], [7.66, 2.62, 6.245], [10.136, 1.412, 6.696], [6.469, 2.913, 12.624], [3.863, 0.411, 10.09], [8.237, 4.099, 5.993], [4.528, 6.225, 8.367], [9.478, 3.042, 15.492], [8.641, 9.618, 7.853], [7.549, 8.554, 5.002], [1.265, 9.409, 11.749], [1.889, 10.35, 13.052], [0.167, 6.698, 8.387], [8.772, 8.165, 7.151], [3.753, 8.69, 8.828], [2.881, 10.0, 9.219], [9.89, 0.076, 7.575], [9.743, 1.431, 9.921], [3.682, 2.617, 11.463], [0.75, 8.021, 7.591], [9.978, 7.129, 11.461], [8.964, 1.478, 15.313], [2.434, 0.303, 7.887], [9.119, 0.158, 10.656], [10.206, 10.088, 11.694], [2.523, 3.473, 10.702], [3.281, 4.504, 9.748], [5.025, 7.752, 8.412], [9.002, 6.321, 5.183], [5.923, 1.872, 10.124], [10.246, 2.674, 7.725], [7.823, 2.051, 12.504], [6.013, 2.256, 8.558], [8.169, 1.4, 13.944], [3.163, 4.462, 6.964], [10.519, 2.668, 9.316], [9.887, 4.046, 9.856], [5.926, 8.385, 12.189], [3.552, 1.296, 5.643], [1.809, 5.321, 6.662], [0.682, 7.909, 12.188], [9.44, 5.14, 6.211], [1.423, 5.681, 8.215], [2.34, 0.419, 6.277], [9.108, 4.474, 11.186], [8.935, 7.883, 5.543], [7.305, 10.165, 7.129], [1.596, 9.7, 10.155], [8.97, 3.174, 12.151], [4.047, 4.688, 8.356], [1.264, 8.144, 6.042], [5.156, 1.198, 7.661], [0.493, 4.634, 5.941], [6.202, 7.678, 9.556], [4.659, 1.395, 11.061], [7.871, 0.774, 11.51], [9.471, 5.82, 7.689], [0.996, 1.225, 5.872], [10.416, 8.448, 5.138], [8.441, 7.644, 11.73], [2.024, 6.709, 5.795], [6.22, 2.295, 5.533], [6.49, 9.203, 6.08], [7.465, 2.416, 7.849], [5.609, 8.139, 6.936], [10.245, 7.128, 9.86], [2.268, 9.375, 5.755], [1.577, 2.566, 9.743], [5.518, 10.246, 5.346], [5.68, 4.712, 23.864], [9.185, 2.916, 18.314], [8.164, 9.961, 22.097], [9.639, 2.961, 23.484], [7.987, 4.579, 18.493], [4.097, 8.363, 14.454], [1.572, 8.296, 20.117], [2.914, 2.958, 22.098], [5.682, 8.21, 23.861], [8.161, 2.962, 22.101], [10.887, 2.97, 21.896], [5.682, 1.211, 23.861], [9.094, 9.919, 18.317], [7.049, 4.712, 22.391], [5.64, 9.963, 21.904], [9.52, 1.183, 20.027], [3.11, 5.691, 13.871], [2.914, 6.458, 22.1], [3.24, 1.206, 23.911], [10.934, 1.213, 23.85], [2.945, 4.853, 16.455], [1.801, 4.708, 22.383], [1.56, 1.225, 20.204], [8.494, 8.212, 23.912], [3.239, 4.706, 23.913], [1.554, 6.425, 18.351], [6.689, 3.016, 18.25], [2.833, 7.927, 16.649], [8.02, 1.204, 18.493], [1.804, 8.207, 22.381], [5.636, 6.463, 21.906], [4.132, 1.241, 19.908], [3.696, 9.896, 18.392], [3.952, 2.886, 18.098], [5.356, 2.928, 19.73], [6.544, 9.888, 18.296], [1.673, 0.982, 14.658], [1.804, 1.207, 22.38], [8.495, 1.21, 23.911], [10.377, 0.67, 15.223], [6.8, 8.255, 20.291], [10.614, 9.976, 19.68], [2.805, 4.664, 18.484], [3.24, 8.209, 23.912], [4.088, 6.451, 18.261], [8.163, 6.461, 22.102], [2.917, 9.959, 22.095], [5.86, 4.472, 13.713], [6.951, 6.497, 18.35], [4.277, 4.671, 19.949], [10.933, 4.713, 23.857], [10.612, 2.946, 19.762], [10.934, 8.21, 23.852], [9.64, 6.459, 23.485], [5.634, 2.966, 21.906], [10.887, 6.462, 21.896], [8.492, 4.711, 23.914], [4.385, 2.957, 23.49], [9.641, 9.96, 23.482], [7.052, 1.21, 22.39], [10.89, 9.962, 21.896], [4.387, 9.957, 23.487], [4.305, 8.129, 19.988], [5.471, 6.387, 19.794], [1.5, 2.929, 18.31], [10.795, 6.426, 19.861], [4.386, 6.457, 23.49], [7.052, 8.212, 22.389], [5.255, 9.982, 19.81], [4.881, 3.276, 14.904], [9.52, 4.879, 19.791], [7.826, 8.347, 18.61], [10.894, 5.38, 14.529], [1.995, 2.908, 14.41], [8.974, 5.51, 16.94], [3.043, 8.586, 11.779], [6.796, 4.695, 20.245], [1.288, -0.132, 18.127], [3.416, 3.126, 15.874], [8.031, 1.082, 16.523], [7.733, 5.24, 10.751], [2.798, 1.338, 16.376], [9.505, 7.938, 19.67], [9.946, 5.6, 12.0], [5.616, 5.809, 12.217], [7.747, 4.989, 14.241], [2.915, 8.018, 18.474], [4.899, 0.532, 12.43], [1.634, 4.181, 11.803], [1.539, 4.67, 20.255], [3.744, 6.641, 15.314], [6.77, 6.874, 11.182], [4.399, 9.188, 12.758], [1.706, 4.552, 13.525], [9.288, 4.844, 15.226], [6.689, 1.204, 20.206], [5.412, 6.026, 15.319], [2.685, 1.189, 18.477]]}, "run_times": ["melt and quench of 2 cells with the learned potential PET-MAD, 64 runs (170 atoms): 2,083 to 6,668 s each on 4 vCPUs (AMD EPYC, Intel Xeon).", "r²SCAN relaxation, 128 runs (170 atoms): 102 to 1,479 s each on 16 vCPUs (AMD EPYC, Intel Xeon).", "HSE06 single point, 4 runs (170 atoms): 487 to 857 s each on 16 vCPUs (AMD EPYC, Intel Xeon)."]}